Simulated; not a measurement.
{"formula": "KPb2AcCl8", "space_group": "Pmmm", "property": "electric field gradients and quadrupole couplings", "method": {"name": "r²SCAN+rVV10", "program": "dft", "known_error": "In our tests on 74 crystals, 83 quadrupole couplings of various elements lay typically 10% from the measured ones, and within 25% four times in five, though small ones can be far off."}, "notes": ["The gradients are for atoms at rest. Vzz is the tensor's principal value of largest size. A coupling is the size of eQVzz/h, for the isotope's tabulated quadrupole moment Q (Stone, IAEA, INDC(NDS)-0833, 2021). A site's number counts its element's sites in the structure's order.", "Spin–orbit coupling is left out, which can move the gradients at and beside Pb. In our tests it moved some heavy elements' by next to nothing, and Bi's in Bi₂Se₃ by over half.", "We haven't compared a gradient at Pb and Ac with measurement, so the known error doesn't cover it.", "The remaining notes are on the crystal's structure and ground state.", "Without spin–orbit coupling, the gap in r²SCAN+rVV10 of a halide of Tl or Pb is typically about 10% too narrow.", "With spin–orbit coupling a gap in r²SCAN+rVV10 is usually too narrow, so it needn't be nearer the real one than the gap without."], "caution": "Some of these results are doubtful; see the notes after them.", "structure": {"cell": {"a": 4.986, "b": 7.069, "c": 9.932}, "sites": [["K", "1a", 0, 0, 0], ["Pb", "2t", 0.5, 0.5, 0.2297], ["Ac", "1c", 0, 0, 0.5], ["Cl", "2o", 0.5, 0.262, 0], ["Cl", "2p", 0.5, 0.2411, 0.5], ["Cl", "4u", 0, 0.2548, 0.2609]], "relaxed_in": "r²SCAN+rVV10", "starting_structure": "a calculated one from the Alexandria database"}, "values": {"sites": {"K": {"Vzz_1e21_V_per_m2": 0.4, "asymmetry": 0.04, "isotope": "39K", "quadrupole_coupling_size_MHz": 0.589, "highest_NQR_line_MHz": 0.295}, "Pb": {"Vzz_1e21_V_per_m2": -7.97, "asymmetry": 0.84}, "Ac": {"Vzz_1e21_V_per_m2": 5.13, "asymmetry": 0.44}, "Cl1": {"Vzz_1e21_V_per_m2": 6.26, "asymmetry": 0.82, "Vzz_axis": "along c", "isotope": "35Cl", "quadrupole_coupling_size_MHz": 12.4, "highest_NQR_line_MHz": 6.84}, "Cl2": {"Vzz_1e21_V_per_m2": -1.07, "asymmetry": 0.74, "Vzz_axis": "along c", "isotope": "35Cl", "quadrupole_coupling_size_MHz": 2.11, "highest_NQR_line_MHz": 1.15}, "Cl3": {"Vzz_1e21_V_per_m2": -4.28, "asymmetry": 0.02, "Vzz_axis": "towards a neighbouring K", "isotope": "35Cl", "quadrupole_coupling_size_MHz": 8.45, "highest_NQR_line_MHz": 4.22}}}, "ground_state": {"method": "r²SCAN+rVV10", "program": "dft", "energy_above_hull_meV_per_atom": 47, "magnetic_order": "none"}, "notes_on_the_results": {"notes": ["By Löwdin's projections, Cl1's p orbital along the axis of Vzz holds 1.75 electrons, and the two across it 1.89 each on average; Cl2's p orbital along the axis of Vzz holds 1.83 electrons, and the two across it 1.80 each on average; Cl3's p orbital along the axis of Vzz holds 1.89 electrons, and the two across it 1.80 each on average. These counts move charge from anions to cations, so they compare only between sites with like neighbours, and to about 0.03 electron. In our tests an imbalance of under 0.2 electron followed the gradient poorly.", "Where the asymmetry is near 1, Vzz's sign and axis say little.", "The remaining notes are on the crystal's structure and ground state.", "The crystal's relaxation began in space group P2/m with 12 atoms in the primitive cell, and ended within 0.03 Å of the higher symmetry of space group Pmmm."]}, "run_times": {"this_property": ["r²SCAN+rVV10 single point with electric field gradients (12 atoms, 108 k-points): 17 s on 16 vCPUs (Intel Xeon).", "r²SCAN+rVV10 single point (12 atoms, 108 k-points): 26 s on 16 vCPUs (Intel Xeon).", "Together these used 11 vCPU-minutes."]}}